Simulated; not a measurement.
{"formula": "Sc3MgAu4", "space_group": "R-3m", "property": "electric field gradients and quadrupole couplings", "method": {"name": "r²SCAN", "program": "dft", "known_error": "In our tests on 74 crystals, 83 quadrupole couplings of various elements lay typically 10% from the measured ones, and within 25% four times in five, though small ones can be far off."}, "notes": ["Spin–orbit coupling is left out, which can move the gradients at and beside Au. In our tests it moved some heavy elements' by next to nothing, and Bi's in Bi₂Se₃ by over half."], "caution": "Some of these results are doubtful; see the notes after them.", "structure": {"cell": {"a": 4.746, "c": 23.336}, "sites": [["Sc", "3a", 0, 0, 0], ["Sc", "6c", 0, 0, 0.2464], ["Mg", "3b", 0, 0, 0.5], ["Au", "6c", 0, 0, 0.1223], ["Au", "6c", 0, 0, 0.3704]], "relaxed_in": "r²SCAN", "starting_structure": "a calculated one from the Alexandria database"}, "values": {"sites": null}, "ground_state": {"method": "r²SCAN", "program": "dft", "energy_above_hull_meV_per_atom": 0, "magnetic_order": "none"}, "notes_on_the_results": {"notes": ["The gradients are for atoms at rest. Vzz is the tensor's principal value of largest size, in 10²¹ V/m², and η its asymmetry. C_Q is the size of eQVzz/h, for ¹⁹⁷Au, which has spin 3/2 and Q = +547 mb (Stone, IAEA, INDC(NDS)-0833, 2021). A site's number counts its element's sites in the structure's order. None is given as a value, since a gradient at Au didn't settle.", "The gradient at Au1 didn't settle, since its Vzz of about −0.83 changes by 0.31 on a coarser mesh of k-points.", "At Au2, Vzz = +0.79 along c (along its bonds to Mg and Sc) and η = 0, so ¹⁹⁷Au has C_Q = 10.4 MHz and its NQR line at 5.21 MHz.", "By Löwdin's projections, Au2's d orbitals hold 9.63 electrons, and dxy + dx²−y² − (dxz + dyz)/2 − dz² is −0.01, with z along the axis of Vzz. These counts move charge from anions to cations, so they compare only between sites with like neighbours, and to about 0.03 electron. A positive imbalance makes Vzz more positive, but uneven p orbitals, which aren't counted, often outweigh it.", "Vzz at other sites: Sc1 +0.05, Sc2 −0.27, Mg +0.40. Vzz at Sc1 is unsure, since it changes much with the k-points.", "At another element's site that isn't called unsure, a coarser mesh of k-points may change the gradient by up to a quarter, or by 0.04 × 10²¹ V/m² where it is small."]}, "run_times": {"this_property": ["r²SCAN single point with electric field gradients, 2 runs (8 atoms, 800 eV cutoff): 16 s (1,323 k-points) and 35 s (2,916 k-points) on 16 vCPUs (AMD EPYC).", "r²SCAN single point (8 atoms, 784 k-points): 25 s on 4 vCPUs (AMD EPYC).", "Together these used 15 vCPU-minutes."]}}